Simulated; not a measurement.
{"formula": "BaSnV2O8", "space_group": "C2/m", "property": "phonon spectrum", "method": {"name": "harmonic phonons by finite displacements in r²SCAN", "program": "Our DFT code for the forces and phonopy 4.13 for the dynamical matrices, with our own scripts for the force constants, their interpolation and the sums", "known_error": "In our tests of r²SCAN, 11 of 136 crystals with a measured structure had an imaginary mode, and in 7 crystals whose lowest mode was at 20i to 73i cm⁻¹, VASP's lay within 9 cm⁻¹ of it. Those tests had phonopy's usual interpolation, and not this one, which hasn't been tested against measurement. It's least sure for the softest sound waves, which it can make too stiff or too soft, above all in layers, chains or molecules."}, "notes": ["The force constants are from frozen waves at 6 distinct wavevectors, on a superlattice that is at least 10 Å across.", "The LO–TO splitting is from Born charges and ε∞ found by perturbation theory in our DFT code with r²SCAN.", "The optical frequencies at Γ are without the shift of the longitudinal modes.", "The zone's boundary is listed only where a wave doubles the cell.", "A negative frequency is an imaginary one.", "Wavevectors q are in the reciprocal axes of the conventional cell.", "The values leave out spin–orbit coupling.", "The remaining notes are on the crystal's structure and ground state.", "In our tests on thirteen oxides of pentavalent V, the gap in r²SCAN was from 13% narrower than the measured one to 30% wider, and more often wider."], "caution": "Some of these results are doubtful; see the notes after them.", "structure": {"cell": {"a": 8.68, "b": 5.67, "c": 7.754, "beta": 93.83}, "sites": [["Ba", "2a", 0, 0, 0], ["Sn", "2c", 0, 0, 0.5], ["V", "4i", 0.3736, 0, 0.7109], ["O", "4i", 0.2324, 0, 0.55], ["O", "4i", 0.3087, 0, 0.9066], ["O", "8j", 0.0158, 0.2444, 0.3065]], "relaxed_in": "r²SCAN", "starting_structure": "a calculated one, made by putting other elements into a structure from the Materials Project or the Crystallography Open Database and relaxing it with the learned potential PET-OMat"}, "values": {"has_imaginary_modes": true, "most_imaginary_frequency_cm-1": -37, "most_imaginary_at": "q = (1, 0, 1/2)", "highest_frequency_cm-1": 993, "optical_frequencies_at_gamma_cm-1": [37, 61, 113, 124, 125, 133, 166, 171, 172, 203, 223, 233, 247, 313, 315, 336, 337, 357, 384, 386, 398, 427, 457, 468, 481, 715, 751, 782, 804, 879, 928, 935, 960], "highest_longitudinal_frequency_at_gamma_cm-1": 993, "frequencies_at_zone_boundary_cm-1": {"q = (1, 0, 1/2)": [-37, 60, 68, 89, 110, 117, 136, 137, 145, 152, 171, 192, 215, 218, 235, 261, 261, 308, 310, 341, 347, 354, 392, 418, 430, 476, 480, 492, 725, 765, 845, 866, 900, 918, 926, 976], "q = (0, 0, 1/2)": [-25, 41, 49, 54, 86, 100, 107, 139, 146, 163, 169, 172, 211, 215, 227, 255, 300, 323, 342, 350, 359, 384, 384, 404, 424, 454, 471, 499, 714, 753, 779, 808, 928, 932, 963, 975], "q = (1/2, 1/2, 0)": [-21, 50, 63, 86, 107, 108, 127, 133, 162, 177, 189, 204, 214, 229, 261, 263, 272, 298, 304, 326, 339, 372, 385, 414, 443, 464, 481, 483, 754, 788, 808, 854, 906, 921, 932, 968], "q = (1, 0, 0)": [23, 40, 75, 83, 108, 110, 118, 150, 152, 152, 172, 191, 212, 222, 234, 267, 274, 295, 308, 338, 348, 355, 400, 400, 428, 475, 486, 493, 727, 763, 851, 861, 902, 908, 932, 983], "q = (1/2, 1/2, 1/2)": [46, 57, 61, 90, 106, 112, 127, 134, 152, 165, 192, 205, 221, 229, 261, 265, 270, 293, 301, 330, 343, 367, 388, 405, 438, 471, 476, 491, 751, 789, 818, 851, 900, 918, 940, 965]}, "dispersion_cm-1": {"(ζ, 0, 0)": {"ζ = 0": [0, 0, 0, 37, 70, 113, 124, 129, 133, 166, 171, 172, 203, 233, 247, 256, 313, 318, 337, 337, 357, 384, 386, 418, 427, 457, 468, 483, 715, 751, 782, 861, 887, 928, 960, 989], "ζ = 1/2*": [24, 36, 58, 63, 81, 119, 120, 134, 142, 165, 166, 191, 211, 224, 234, 258, 292, 303, 324, 334, 364, 369, 386, 416, 427, 468, 472, 490, 721, 757, 815, 861, 894, 926, 940, 985], "ζ = 1": [23, 40, 75, 83, 108, 110, 118, 150, 152, 152, 172, 191, 212, 222, 234, 267, 274, 295, 308, 338, 348, 355, 400, 400, 428, 475, 486, 493, 727, 763, 851, 861, 902, 908, 932, 983]}, "(0, ζ, 0)": {"ζ = 0": [0, 0, 0, 50, 61, 113, 124, 125, 134, 166, 171, 172, 216, 223, 233, 294, 313, 315, 336, 345, 357, 384, 386, 398, 427, 457, 468, 481, 715, 782, 804, 879, 908, 928, 935, 960], "ζ = 1/2*": [-16, 53, 71, 91, 103, 106, 133, 134, 162, 164, 196, 197, 208, 234, 257, 265, 293, 293, 301, 333, 340, 359, 382, 408, 462, 465, 468, 483, 773, 785, 799, 871, 893, 926, 927, 964], "ζ = 7/12*": [-22, 48, 75, 98, 105, 106, 136, 137, 164, 170, 191, 194, 201, 232, 259, 263, 293, 293, 300, 332, 342, 351, 384, 407, 460, 465, 472, 486, 771, 778, 811, 867, 895, 922, 926, 968], "ζ = 1": [23, 40, 75, 83, 108, 110, 118, 150, 152, 152, 172, 191, 212, 222, 234, 267, 274, 295, 308, 338, 348, 355, 400, 400, 428, 475, 486, 493, 727, 763, 851, 861, 902, 908, 932, 983]}, "(0, 0, ζ)": {"ζ = 0": [0, 0, 0, 37, 61, 113, 124, 133, 147, 166, 172, 177, 203, 225, 233, 247, 313, 316, 337, 348, 357, 384, 386, 404, 427, 457, 468, 497, 715, 751, 782, 805, 928, 934, 960, 976], "ζ = 1/4*": [12, 25, 38, 53, 58, 108, 120, 136, 147, 164, 171, 174, 205, 225, 226, 252, 305, 320, 340, 350, 358, 384, 385, 404, 426, 456, 470, 498, 714, 752, 780, 806, 928, 933, 961, 976], "ζ = 1/2": [-25, 41, 49, 54, 86, 100, 107, 139, 146, 163, 169, 172, 211, 215, 227, 255, 300, 323, 342, 350, 359, 384, 384, 404, 424, 454, 471, 499, 714, 753, 779, 808, 928, 932, 963, 975]}}, "density_of_states": {"bin_width_cm-1": 50, "percent_of_modes": [4, 8, 11, 10, 8, 8, 9, 7, 4, 9, 0, 0, 0, 0, 2, 5, 3, 3, 7, 3], "percent_imaginary": 0.5}, "mean_frequency_cm-1": null, "zero_point_energy_meV_per_atom": null, "vibrational_entropy_J_per_K_mol_atoms": null, "isochoric_heat_capacity_J_per_K_mol_atoms": null}, "ground_state": {"method": "r²SCAN", "program": "our DFT code", "energy_above_hull_meV_per_atom": 0, "magnetic_order": "none"}, "notes_on_the_results": {"notes": ["For the interpolation, each force constant, apart from the dipoles' part, which is summed by Ewald's method, is shared among its pair's periodic images, with weights that fall as the seventh power of their distance, and the shares are then adjusted to meet Born and Huang's conditions of rotational invariance and zero stress. That leaves the modes at the superlattice's own wavevectors as they were calculated.", "There are imaginary modes at 3 of the 6 wavevectors that were calculated. The lowest calculated mode is 37i cm⁻¹ at q = (1, 0, 1/2). It has 75% of its kinetic energy on Ba and 23% on O, and moves the atoms mostly along b. Ba moves furthest. So the crystal would distort at 0 K, unless zero-point motion prevents it. Heat can make such a structure stable, which harmonic phonons can't show.", "The sums over the modes don't count as values, since they need every mode to be real. With every imaginary mode, which is 0.5% of all, taken as a real one of the same size, the sums over the zone give a mean frequency of 385 cm⁻¹, a zero-point energy of 71.5 meV per atom, and at 298 K an entropy of 22.1 and a heat capacity of 18.4 J/(K·mol of atoms). The lowest gap in the spectrum runs from 499 to 714 cm⁻¹.", "The dispersion's lines are in the reciprocal axes of the conventional cell, and run from Γ up to the wave that doubles the primitive cell. A point with * is interpolated, which is least sure for the lowest branches, and can make a real mode imaginary, or an imaginary one real. At ζ = 0 the longitudinal modes have their shift for that direction."]}, "run_times": {"this_property": ["Our DFT code, r²SCAN single point, 101 runs: from 8 s (12 atoms, 64 k-points) to 32 s (24 atoms, 32 k-points) on 4 vCPUs (AMD EPYC), summing to 39 min.", "Our DFT code, r²SCAN DFPT permittivity and Born charges with their ground state (12 atoms, 48 k-points, further k-points of its own for the field's response): 11 s on 16 vCPUs (AMD EPYC).", "phonopy, phonon spectrum and thermal properties from given force constants (12 atoms): 4 s on 4 vCPUs (AMD EPYC).", "phonopy, phonon spectrum and thermal properties from given force constants (12 atoms): 20 s on 1 vCPU (Intel Xeon).", "phonopy, phonon density of states from given force constants (12 atoms): 7 s on 1 vCPU (Intel Xeon).", "phonopy, phonon dispersion from given force constants (12 atoms): 1 s on 1 vCPU (Intel Xeon).", "Together these used 2.7 vCPU-hours."]}}